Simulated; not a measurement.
{"material": "amorphous SiO₂/largely crystalline HfO₂ with an oxide layer of Bi, at 10.9×10¹⁴ cations/cm²", "family": "thinner and thicker dipole layers between amorphous silica and largely crystalline hafnia", "design": {"dopant": "Bi", "codopant": null, "share": 50, "cations": 12}, "added_cations_1e14_per_cm2": {"Bi": 10.88}, "method": "Learned potentials made this structure. NEP89 quenched the two films, and PET-MAD relaxed them, and then, with every mass set to 25 u, melted the middle of the stack at 5000 K, held it at 3200 K for 4.5 ps, cooled it to 1400 K in 9 ps and then to 100 K, and relaxed it. r²SCAN at 500 eV (PAW, Γ point, dipole correction) then relaxed it for up to 12 steps, towards 0.12 eV/Å. Atoms tagged 0 stayed where the potentials put them, and those tagged 2 moved as one body. The undoped stacks' and crystalline oxides' values were calculated beforehand in the DFT code, with the same PAW files. A threshold shift is the vacuum step of a blank, which is the same stack with a layer of HfO₂, less this stack's. The blank's layer has as many cations as this one. What HSE06 adds to the blank is taken from a blank with eight. No cell was tested for whether bonds still join the silica to the hafnia.", "check_against_measurements": "At this dose the method failed its check. With La, Al and Y, mean shifts from the blank were 0.37 V off, where predicting no shift gives 0.29, though the three came out in the measured order. From the stack with no layer, which wasn't the check's zero, they were 0.20 V off. The measured values were interpolated or scaled from other doses, and the other elements and quantities are unchecked at this one. No measured shift was compared for Bi.", "limits": "There is no silicon channel, gate metal or fixed charge, and the layer was put at the interface by hand. The potentials have no explicit long-range electrostatics. PET-MAD's energies favour large dipoles more than r²SCAN's do, so it probably exaggerates differences between layers. The slab's free faces can set its gap. The melt's height is fixed by an assumed volume for each oxide, which the added thickness mostly repeats.", "note": "This is one small glass. Its step scatters from glass to glass by 0.6 to 1.2 V, depending on the layer, so only the mean of many is a prediction. A state's shares are as the DFT code divides it among the atoms, and another division would give other shares.", "zero_of_the_shifts": "The blank only adds HfO₂ to HfO₂, which should shift nothing, yet its vacuum step lies 0.41 ± 0.05 V from that of the stack with no layer, for an unknown cause. So the zero of these shifts is unsure by about that much, and those from the blank were mostly more negative than the measured ones.", "threshold_shift_of_all_cells_V": {"mean": -0.987, "standard_error": 0.062, "cells": 127, "mean_from_the_stack_with_no_layer": -0.577}, "r2SCAN": {"vacuum_step_hafnia_less_silica_eV": -0.308, "slab_gap_eV": 3.295, "highest_filled_state_shares": {"O": 0.81, "Si": 0.0, "Hf": 0.04, "Bi": 0.15}, "lowest_empty_state_shares": {"O": 0.46, "Si": 0.02, "Hf": 0.02, "Bi": 0.51}, "threshold_shift_V": -0.437, "largest_force_left_eV_per_angstrom": 0.348, "dopants": {"Bi": {"effective_coordination_number": 3.97, "oxygen_bond_angstrom": 2.206, "share_of_its_oxygens_on_Si": 0.32, "share_of_its_oxygens_on_Hf": 0.57}}, "Si_O_Si_bridges": 42, "oxygens_on_one_Si": 12, "O_O_bonds": 0}, "structure_from_the_learned_potentials": {"cell_angstrom": [10.5, 10.5, 31.0], "elements": "O O O Si O Si O Si O O O Si Si O Si O Si O O Si O O O Si Si O O O Si Si O Si O Si O Si O Si O Si O O Si O Si O O O O Si O O O O O O O O O O Si O Si O Si O O O O O Si O Hf Hf O Hf O O O O O O Hf O Hf Hf O Hf O Hf O O O O O Hf Hf Hf O O Hf O Hf O O O O Hf Hf O O O Hf O O O Hf O O Hf O O O Hf O O O O O O Hf O Hf O O O Hf O O Hf O O Hf O O O Bi Bi Bi O O O Bi Bi O O Bi O O Bi Bi O Bi Bi O O O O O O O Bi Bi O", "tags": "111010011010001111101001000000111001010101100100101101010011110010001110222112122122121111221112111212121121212122121122212221212111212212121221111111111111111111111111111111", "positions_angstrom": [[2.53, 5.968, 9.974], [4.459, 1.475, 12.554], [4.484, 0.747, 9.88], [3.048, 6.274, 8.485], [5.739, 5.697, 9.838], [3.704, 4.766, 6.02], [3.866, 1.414, 7.53], [6.642, 9.164, 11.252], [0.778, 3.051, 14.141], [5.513, 8.206, 5.405], [6.794, 5.099, 12.151], [8.765, 9.824, 6.338], [5.03, 0.634, 8.347], [2.208, 0.648, 5.581], [1.256, 9.922, 11.8], [8.269, 9.253, 11.234], [5.639, 7.142, 9.044], [9.325, 7.107, 13.492], [8.498, 1.287, 9.89], [8.962, 6.721, 6.529], [3.847, 5.157, 12.172], [8.94, 5.704, 7.809], [10.147, 10.12, 5.493], [2.523, 4.987, 11.274], [7.987, 1.631, 8.324], [7.657, 6.452, 5.558], [0.04, 3.918, 8.966], [5.44, 9.821, 7.456], [5.764, 9.775, 5.848], [8.961, 4.293, 8.605], [4.071, 9.641, 14.116], [9.213, 5.698, 14.309], [0.91, 1.508, 9.293], [3.611, 1.467, 5.93], [2.461, 5.691, 5.417], [3.503, 0.638, 13.621], [8.666, 0.412, 7.528], [9.161, 10.459, 10.59], [1.766, 6.825, 7.664], [0.926, 10.383, 9.085], [6.324, 6.992, 7.602], [7.979, 4.362, 9.906], [5.273, 1.449, 11.15], [6.371, 1.542, 8.397], [6.106, 6.777, 5.997], [8.883, 2.058, 13.49], [8.414, 3.063, 7.675], [5.112, 5.533, 5.594], [9.991, 9.7, 9.442], [1.471, 6.856, 6.055], [6.214, 8.417, 9.864], [10.288, 0.194, 11.761], [4.819, 0.511, 5.253], [2.246, 9.89, 16.626], [8.879, 8.308, 6.934], [5.826, 2.981, 10.815], [3.632, 4.993, 7.64], [3.628, 3.132, 5.607], [1.076, 8.412, 12.347], [10.411, 2.877, 11.47], [10.048, 3.084, 13.053], [6.076, 8.291, 12.451], [1.202, 9.896, 6.0], [1.726, 8.403, 5.52], [6.528, 4.496, 10.683], [1.096, 9.805, 7.604], [4.09, 7.516, 8.683], [7.354, 10.024, 5.521], [6.377, 0.271, 11.403], [2.202, 3.523, 10.589], [0.761, 2.933, 10.091], [10.402, 6.494, 5.787], [4.093, 9.407, 25.313], [9.35, 9.402, 25.325], [5.24, 0.654, 25.747], [3.029, 9.458, 21.594], [9.045, 4.07, 18.022], [0.314, 2.402, 23.928], [6.272, 4.522, 18.176], [5.566, 5.906, 23.928], [5.236, 4.157, 25.742], [4.456, 2.912, 20.469], [4.089, 5.904, 25.312], [8.096, 2.402, 23.742], [8.937, 10.162, 17.922], [1.431, 0.654, 24.21], [7.172, 2.633, 19.895], [0.428, 7.712, 20.173], [1.928, 6.199, 19.874], [8.354, 5.993, 21.606], [0.317, 9.404, 23.93], [8.091, 5.906, 23.741], [9.458, 4.196, 21.51], [9.446, 0.543, 21.743], [1.574, 7.614, 22.027], [1.426, 7.653, 24.206], [5.892, 4.234, 20.193], [2.911, 2.31, 21.575], [4.298, 9.35, 19.976], [2.8, 0.659, 25.685], [2.728, 6.455, 17.946], [10.493, 7.648, 25.74], [2.892, 6.022, 21.669], [5.236, 7.654, 25.743], [4.113, 0.655, 21.836], [10.491, 5.682, 15.346], [8.054, 0.654, 25.703], [5.411, 7.65, 20.327], [4.09, 2.404, 25.315], [1.769, 2.105, 19.965], [2.839, 5.9, 23.723], [6.931, 4.197, 22.019], [1.427, 4.152, 24.208], [2.845, 9.415, 23.725], [7.175, 0.534, 18.23], [5.571, 9.407, 23.933], [8.372, 2.353, 21.545], [9.09, 8.695, 16.651], [2.796, 4.155, 25.681], [9.348, 2.4, 25.325], [0.311, 5.901, 23.925], [1.608, 9.385, 20.143], [8.051, 7.655, 25.698], [6.681, 4.155, 24.224], [10.493, 4.151, 25.742], [2.017, 4.176, 22.026], [2.843, 2.402, 23.724], [3.194, 1.52, 14.916], [2.797, 7.656, 25.675], [1.608, 0.637, 22.086], [8.244, 9.336, 21.586], [8.869, 1.137, 16.323], [9.345, 5.9, 25.324], [6.961, 0.688, 21.998], [8.05, 4.153, 25.698], [8.1, 9.412, 23.742], [0.439, 0.591, 20.268], [10.497, 0.651, 25.745], [7.042, 6.135, 20.018], [6.685, 0.655, 24.227], [4.121, 7.744, 21.9], [5.57, 2.404, 23.934], [6.68, 7.655, 24.225], [6.928, 7.588, 22.131], [2.978, 7.366, 16.064], [2.266, 4.751, 16.987], [4.129, 9.094, 16.27], [7.988, 5.942, 18.026], [10.272, 6.927, 11.641], [9.519, 9.337, 19.771], [1.884, 9.826, 10.277], [9.63, 2.16, 19.914], [8.816, 0.211, 14.461], [5.643, 0.605, 20.201], [2.203, 0.309, 12.709], [1.282, 5.536, 12.21], [6.072, 4.686, 14.051], [9.391, 4.58, 13.135], [0.999, 7.578, 18.002], [0.635, 8.285, 15.979], [1.882, 4.786, 14.896], [0.342, 10.445, 14.882], [7.445, 2.605, 17.573], [0.158, 4.019, 19.641], [0.238, 0.465, 18.134], [5.119, 6.484, 14.408], [9.494, 7.685, 21.738], [4.502, 7.167, 18.493], [9.575, 6.16, 19.704], [7.815, 5.43, 15.083], [4.565, 5.642, 20.705], [4.193, 7.443, 12.854], [1.322, 1.297, 16.233], [6.871, 9.129, 20.126]]}, "structure_after_r2SCAN": {"cell_angstrom": [10.5, 10.5, 31.0], "elements": "O O O Si O Si O Si O O O Si Si O Si O Si O O Si O O O Si Si O O O Si Si O Si O Si O Si O Si O Si O O Si O Si O O O O Si O O O O O O O O O O Si O Si O Si O O O O O Si O Hf Hf O Hf O O O O O O Hf O Hf Hf O Hf O Hf O O O O O Hf Hf Hf O O Hf O Hf O O O O Hf Hf O O O Hf O O O Hf O O Hf O O O Hf O O O O O O Hf O Hf O O O Hf O O Hf O O Hf O O O Bi Bi Bi O O O Bi Bi O O Bi O O Bi Bi O Bi Bi O O O O O O O Bi Bi O", "tags": "111010011010001111101001000000111001010101100100101101010011110010001110222112122122121111221112111212121121212122121122212221212111212212121221111111111111111111111111111111", "positions_angstrom": [[2.565, 5.93, 9.978], [4.46, 1.521, 12.517], [4.47, 0.722, 9.867], [3.048, 6.274, 8.485], [5.708, 5.664, 9.767], [3.704, 4.766, 6.02], [3.866, 1.414, 7.53], [6.681, 9.173, 11.212], [0.43, 2.797, 14.076], [5.513, 8.206, 5.405], [6.659, 5.103, 12.095], [8.765, 9.824, 6.338], [5.03, 0.634, 8.347], [2.208, 0.648, 5.581], [1.243, 9.902, 11.788], [8.29, 9.242, 11.15], [5.63, 7.125, 9.036], [9.2, 6.979, 13.303], [8.501, 1.291, 9.872], [8.962, 6.721, 6.529], [3.833, 4.964, 12.163], [8.94, 5.704, 7.809], [10.147, 10.12, 5.493], [2.525, 4.911, 11.261], [7.987, 1.631, 8.324], [7.657, 6.452, 5.558], [0.04, 3.918, 8.966], [5.44, 9.821, 7.456], [5.764, 9.775, 5.848], [8.961, 4.293, 8.605], [4.085, 9.602, 13.807], [8.922, 5.557, 14.099], [0.914, 1.492, 9.243], [3.611, 1.467, 5.93], [2.461, 5.691, 5.417], [3.488, 0.617, 13.531], [8.666, 0.412, 7.528], [9.172, 10.461, 10.542], [1.766, 6.825, 7.664], [0.934, 10.372, 9.079], [6.324, 6.992, 7.602], [7.969, 4.375, 9.894], [5.271, 1.452, 11.119], [6.371, 1.542, 8.397], [6.106, 6.777, 5.997], [8.596, 1.874, 13.166], [8.414, 3.063, 7.675], [5.112, 5.533, 5.594], [9.993, 9.695, 9.4], [1.471, 6.856, 6.055], [6.196, 8.395, 9.862], [10.282, 0.157, 11.72], [4.819, 0.511, 5.253], [2.085, 9.36, 16.434], [8.879, 8.308, 6.934], [5.82, 2.963, 10.735], [3.632, 4.993, 7.64], [3.628, 3.132, 5.607], [1.095, 8.387, 12.347], [10.354, 2.797, 11.383], [9.798, 2.917, 12.919], [6.183, 8.326, 12.454], [1.202, 9.896, 6.0], [1.726, 8.403, 5.52], [6.496, 4.481, 10.629], [1.096, 9.805, 7.604], [4.09, 7.516, 8.683], [7.354, 10.024, 5.521], [6.375, 0.266, 11.348], [2.189, 3.469, 10.549], [0.75, 2.9, 10.061], [10.402, 6.494, 5.787], [3.246, 8.906, 24.806], [8.502, 8.901, 24.818], [4.392, 0.153, 25.24], [2.204, 8.922, 21.131], [8.06, 3.601, 17.462], [-0.534, 1.901, 23.422], [5.372, 4.094, 17.622], [4.718, 5.405, 23.421], [4.388, 3.656, 25.236], [3.575, 2.51, 20.046], [3.242, 5.402, 24.806], [7.248, 1.901, 23.236], [8.272, 9.834, 17.425], [0.583, 0.153, 23.704], [6.232, 2.161, 19.324], [-0.423, 7.213, 19.691], [0.905, 5.588, 19.502], [7.513, 5.474, 21.092], [-0.531, 8.903, 23.423], [7.243, 5.405, 23.235], [8.572, 3.656, 20.903], [8.605, 0.098, 21.285], [0.751, 7.087, 21.542], [0.578, 7.152, 23.7], [4.997, 3.789, 19.621], [2.052, 1.828, 21.097], [3.454, 8.764, 19.521], [1.952, 0.158, 25.179], [2.177, 5.9, 17.845], [9.645, 7.147, 25.234], [2.035, 5.498, 21.165], [4.388, 7.153, 25.237], [3.276, 0.148, 21.28], [10.171, 5.483, 15.181], [7.206, 0.153, 25.197], [4.669, 7.176, 19.945], [3.243, 1.902, 24.808], [0.883, 1.666, 19.497], [1.991, 5.4, 23.217], [6.026, 3.741, 21.476], [0.579, 3.651, 23.701], [1.997, 8.914, 23.219], [6.374, 0.006, 17.654], [4.723, 8.906, 23.427], [7.471, 1.844, 20.976], [8.573, 8.414, 16.18], [1.948, 3.654, 25.175], [8.5, 1.899, 24.818], [-0.537, 5.4, 23.418], [0.76, 8.883, 19.737], [7.203, 7.154, 25.192], [5.834, 3.654, 23.718], [9.645, 3.65, 25.236], [1.181, 3.672, 21.567], [1.996, 1.901, 23.218], [3.172, 1.369, 14.895], [1.949, 7.155, 25.169], [0.784, 0.14, 21.597], [7.442, 8.884, 21.089], [8.21, 0.886, 15.989], [8.497, 5.399, 24.817], [6.095, 0.215, 21.438], [7.202, 3.652, 25.192], [7.252, 8.911, 23.236], [-0.369, 0.106, 19.816], [9.649, 0.15, 25.239], [6.154, 5.627, 19.565], [5.838, 0.154, 23.721], [3.316, 7.148, 21.453], [4.722, 1.903, 23.428], [5.833, 7.154, 23.718], [6.08, 7.103, 21.618], [2.37, 6.715, 15.889], [1.743, 4.236, 16.911], [3.894, 8.196, 16.18], [7.082, 5.496, 17.481], [10.315, 6.879, 11.566], [8.698, 8.902, 19.279], [1.874, 9.78, 10.259], [8.689, 1.552, 19.278], [8.64, -0.004, 14.134], [4.768, 0.096, 19.622], [2.167, 0.378, 12.616], [1.267, 5.459, 12.176], [5.521, 4.793, 13.795], [9.186, 4.43, 12.955], [0.451, 7.103, 17.694], [0.271, 7.961, 15.763], [1.557, 4.482, 14.809], [0.124, 10.307, 14.751], [6.515, 2.065, 16.968], [-0.795, 3.492, 18.986], [-0.305, -0.086, 17.676], [4.768, 6.742, 14.253], [8.632, 7.19, 21.237], [4.084, 6.848, 17.86], [8.679, 5.682, 19.164], [7.469, 5.391, 14.803], [3.46, 5.248, 19.689], [4.162, 7.847, 12.616], [1.241, 0.802, 16.232], [6.027, 8.704, 19.659]]}, "run_times": ["melt and quench of 2 cells with the learned potential PET-MAD, 64 runs (174 atoms): 2,103 to 5,799 s each on 4 vCPUs (AMD EPYC, Intel Xeon).", "r²SCAN relaxation, 127 runs (174 atoms): 125 to 728 s each on 16 vCPUs (AMD EPYC, Intel Xeon).", "HSE06 single point, 4 runs (174 atoms): 515 to 901 s each on 16 vCPUs (AMD EPYC)."]}